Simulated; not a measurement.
{"formula": "YTe2", "space_group": "P4/nmm", "property": "phonon-limited electrical resistivity", "method": {"name": "An attempt at harmonic phonons and their coupling to the electrons by linear response in r²SCAN, without spin–orbit coupling", "program": "dft", "known_error": "In our tests, several metals that have been made had an imaginary phonon in PBEsol, and of the 48 that didn't, three had one in r²SCAN."}, "notes": ["The second relaxation and the linear response have no dispersion forces.", "The remaining notes are on the crystal's structure and ground state.", "A real form can lie above another if it is made at high pressure or temperature. DFT can also misrank two forms, as r²SCAN puts rutile above anatase, and hcp Co above bcc."], "structure": {"origin_choice": 2, "cell": {"a": 4.429, "c": 8.847}, "sites": [["Y", "2c", 0.25, 0.25, 0.271], ["Te", "2a", 0.75, 0.25, 0], ["Te", "2c", 0.25, 0.25, 0.6286]], "relaxed_in": "r²SCAN+rVV10", "starting_structure": "a calculated one from the Materials Project"}, "values": {"resistivity_300K_microohm_cm": null}, "ground_state": {"method": "r²SCAN+rVV10", "program": "dft", "energy_above_hull_meV_per_atom": 40, "magnetic_order": "none"}, "notes_on_the_results": {"notes": ["No value is given. In r²SCAN it has an imaginary harmonic phonon, of 2.2i meV at q = (0.5, 0, 0) in the reciprocal axes of the cell that is given. The crystal may distort, or be held by its atoms' own motion, or the functional may be wrong. A mode this small can also come from too few k-points. Over the two modes of that frequency, Te has 78% of the atoms' mean square displacement and Y 22%. That displacement is 100% in the plane of a and b. Of the mean square motion between Te and its nearest neighbours (Te and Y), 38% is along the bonds and the rest across them. The interpolated phonons have a larger imaginary one, of 2.8i meV, which may be a real instability or the interpolation's fault. For the linear response, the crystal was first relaxed again in r²SCAN, where its volume is 1.6% larger.", "The remaining notes are on the crystal's structure and ground state.", "Another structure of this formula, one from Alexandria in space group Immm, lies 19 meV per atom below the crystal."]}, "run_times": {"this_property": ["r²SCAN single point, 2 runs (6 atoms): 4 s (75 k-points) and 11 s (486 k-points) on 4 vCPUs (AMD EPYC).", "r²SCAN relaxation (6 atoms, 216 k-points, 5 steps): 11 s on 4 vCPUs (AMD EPYC).", "r²SCAN DFPT electron–phonon coupling with its ground state, Boltzmann resistivity and Eliashberg equations, completed despite an imaginary phonon (6 atoms, 216 k-points, 8-point q-mesh, 4,096-point fine k- and q-mesh): 25 min on 16 vCPUs (AMD EPYC).", "Together these used 6.8 vCPU-hours."]}}